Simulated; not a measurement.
{"material": "amorphous Al₀.₅P₀.₅O₁.₄₅N₀.₃₆ on InGaAs₂", "family": "amorphous insulators on silicon, germanium and other cubic channels", "design": {"channel": "InGaAs2", "host": "P", "guest": "Al", "share": 0.5, "nitrogen": 0.2}, "what": "one periodic stack of amorphous Al₀.₅P₀.₅O₁.₄₅N₀.₃₆ and InGaAs₂(001), with two interfaces", "formula": "Al30Ga24In24As40N24O96P30", "method": "A stack is periodic, with two abrupt interfaces on InGaAs₂(001), and has no native oxide, interlayer, hydrogen or fixed charge. Both of the channel's faces end in Ga and In. The insulator has just enough extra anions to take the electrons of the faces' cut bonds. The channel is an unstrained, ordered cell of eight atoms, and not a random alloy. The insulator was melted and quenched between the faces by the learned potential PET-MAD, with every mass set to 25 u, under restraints that keep the channel whole, its back bonds free of anions, the anions apart and the film unpolarised. Then r²SCAN relaxed it for up to about eight steps at one k-point, with the channel's inner planes held, and lined up the two sides by the potentials at their atoms. The insulator's edges are medians over 6 cells of the glass alone, which PET-MAD quenched and r²SCAN relaxed. They are from PBE0 with 1/ε∞ of exact exchange, in one snapshot of PET-MAD's zero-point and 300 K vibrations. The channel's edges are HSE06's at r²SCAN's lattice, with the valence edge raised as spin–orbit coupling raises r²SCAN's. The code is our DFT code, but for the channel's lattice and spin–orbit shift and the glass's ε∞, which are VASP's.", "check_against_measurements": {"summary": "This method failed its check, against internal photoemission from one group on 12 channels and photoemission from seven groups on silicon. Between channels, a change in the insulator's conduction edge over the channel's valence edge was 0.68 eV off (root mean square), where 0.5 was allowed and predicting no change gives 0.70. A change of insulator was 0.69 eV off for electrons, against 0.64, and 0.87 for holes, against 0.92. Without silica, both were about twice as far off as predicting no change. Against internal photoemission, the conduction edges of insulators other than silica lay 0.5 eV too low on silicon, on average, and 0.5 eV too high on germanium. Barriers for holes were 0.7 eV too high on average, and Al₂O₃'s and HfO₂'s on silicon 0.9 to 2.3 eV too high. Nine of the alloy channels weren't compared, SiGe among them. The channel's gap, which the barrier for electrons subtracts, is unchecked, as are the density, the permittivity and the bonds.", "properties": {}}, "caveats": ["The potential feels no long-range field, and it sets where the ions near the interface end up, and so the interface's dipole. Melting eight pairs again in r²SCAN moved their mean barriers by up to 0.7 eV, and the standard errors leave that out.", "A stack has a gap if r²SCAN gives it over 0.3 eV at its one k-point. The others are averaged in, and the mean is unsound if they are the majority.", "By our own rule, a cell is partly crystallised if its cations' strongest Bragg peak is over half a perfect crystal's. Glassy ones have 0.15 to 0.4 of it, and some lie between.", "The hybrid's gaps of these glasses can miss those of real films by about 2 eV either way. Silica's is 9.9 eV against a measured 8.9 (Afanas'ev and Stesmans, 2000)."], "against_photoemission": "This very pair wasn't compared. In the check's Al₂O₃ on InGaAs₂, the insulator's conduction edge over the channel's valence edge is 0.27 eV below one group's measured value, and the barrier for holes is 1.33 eV above what follows from that group's gap of the insulator. Nitrogen moves the valence edge, and this design may miss by another amount.", "this_stack": {"electron_barrier_ev": 3.98, "hole_barrier_ev": 2.869, "r2scan_gap_at_one_k_point_ev": 0.022}, "mean_of_all_stacks": {"electron_barrier_ev": 4.229, "hole_barrier_ev": 2.625, "percent_with_a_gap": 60.0}, "partly_crystallised": false, "strongest_bragg_peak_of_the_cations": 0.155, "mean_atom_of_the_channel_faces": {"bonds_to_insulator_anions": 2.188, "bonds_to_insulator_cations": 0.312, "bonds_along_the_face": 0.0, "share_with_under_four_bonds": 0.062}, "largest_force_left_ev_angstrom": 0.028, "quench_ps": 14.1, "structure_from_learned_potential": {"lattice_angstrom": [[11.782, 0.0, 0.0], [0.0, 11.782, 0.0], [0.0, 0.0, 33.69]], "sites_fractional": [["Ga", 0.0158, 0.9984, 0.4337], ["In", 0.2128, 0.2283, 0.439], ["Ga", 0.9764, 0.4904, 0.44], ["In", 0.2852, 0.7439, 0.4286], ["Ga", 0.4951, 0.0142, 0.4374], ["In", 0.7277, 0.2119, 0.4316], ["Ga", 0.537, 0.5143, 0.4475], ["In", 0.7836, 0.8062, 0.4402], ["As", 0.1018, 0.375, 0.3946], ["As", 0.377, 0.1398, 0.3939], ["As", 0.1282, 0.8675, 0.3924], ["As", 0.4039, 0.604, 0.3899], ["As", 0.6178, 0.3762, 0.3945], ["As", 0.8919, 0.1204, 0.3913], ["As", 0.615, 0.8868, 0.3914], ["As", 0.8898, 0.6436, 0.3964], ["Ga", 0.9983, 0.2521, 0.3484], ["In", 0.2544, 0.0052, 0.35], ["Ga", 0.0056, 0.7498, 0.3496], ["In", 0.2462, 0.4957, 0.3507], ["Ga", 0.4981, 0.2569, 0.3505], ["In", 0.7512, 0.0013, 0.3477], ["Ga", 0.5047, 0.7507, 0.3497], ["In", 0.7549, 0.5076, 0.3526], ["As", 0.1151, 0.125, 0.306], ["As", 0.385, 0.375, 0.306], ["As", 0.1151, 0.625, 0.306], ["As", 0.385, 0.875, 0.306], ["As", 0.6151, 0.125, 0.306], ["As", 0.885, 0.375, 0.306], ["As", 0.6151, 0.625, 0.306], ["As", 0.885, 0.875, 0.306], ["Ga", 0.0, 0.0, 0.2623], ["In", 0.25, 0.25, 0.2623], ["Ga", 0.0, 0.5, 0.2623], ["In", 0.25, 0.75, 0.2623], ["Ga", 0.5, 0.0, 0.2623], ["In", 0.75, 0.25, 0.2623], ["Ga", 0.5, 0.5, 0.2623], ["In", 0.75, 0.75, 0.2623], ["As", 0.1151, 0.375, 0.2186], ["As", 0.385, 0.125, 0.2186], ["As", 0.1151, 0.875, 0.2186], ["As", 0.385, 0.625, 0.2186], ["As", 0.6151, 0.375, 0.2186], ["As", 0.885, 0.125, 0.2186], ["As", 0.6151, 0.875, 0.2186], ["As", 0.885, 0.625, 0.2186], ["Ga", 0.0, 0.25, 0.1749], ["In", 0.25, 0.0, 0.1749], ["Ga", 0.0, 0.75, 0.1749], ["In", 0.25, 0.5, 0.1749], ["Ga", 0.5, 0.25, 0.1749], ["In", 0.75, 0.0, 0.1749], ["Ga", 0.5, 0.75, 0.1749], ["In", 0.75, 0.5, 0.1749], ["As", 0.1151, 0.125, 0.1311], ["As", 0.385, 0.375, 0.1311], ["As", 0.1151, 0.625, 0.1311], ["As", 0.385, 0.875, 0.1311], ["As", 0.6151, 0.125, 0.1311], ["As", 0.885, 0.375, 0.1311], ["As", 0.6151, 0.625, 0.1311], ["As", 0.885, 0.875, 0.1311], ["Ga", 0.9959, 0.0039, 0.0894], ["In", 0.2463, 0.257, 0.0864], ["Ga", 0.9936, 0.5026, 0.0852], ["In", 0.2478, 0.7501, 0.0894], ["Ga", 0.4981, 0.0112, 0.0862], ["In", 0.7443, 0.2596, 0.0843], ["Ga", 0.5003, 0.5052, 0.0876], ["In", 0.7324, 0.7658, 0.0891], ["As", 0.1096, 0.372, 0.0401], ["As", 0.3891, 0.1448, 0.0408], ["As", 0.118, 0.8839, 0.0494], ["As", 0.3801, 0.6282, 0.0444], ["As", 0.6219, 0.4065, 0.0398], ["As", 0.8816, 0.1205, 0.0442], ["As", 0.6177, 0.8973, 0.0408], ["As", 0.8677, 0.6455, 0.0476], ["Ga", 0.0252, 0.2011, 0.9988], ["In", 0.2554, 0.0026, 0.0045], ["Ga", 0.9696, 0.7913, 0.01], ["In", 0.2414, 0.5082, 0.9989], ["Ga", 0.4711, 0.3119, 0.0021], ["In", 0.7646, 0.0069, 0.9895], ["Ga", 0.4556, 0.7998, 0.0124], ["In", 0.7583, 0.5507, 0.9881], ["N", 0.6619, 0.5459, 0.8603], ["O", 0.0673, 0.5743, 0.6796], ["O", 0.8728, 0.4604, 0.691], ["O", 0.4288, 0.2046, 0.598], ["O", 0.5467, 0.9122, 0.7612], ["P", 0.4689, 0.5967, 0.5318], ["O", 0.7212, 0.7237, 0.9623], ["N", 0.694, 0.136, 0.9509], ["Al", 0.9547, 0.1377, 0.7292], ["O", 0.6273, 0.4278, 0.4859], ["O", 0.734, 0.035, 0.5998], ["O", 0.0383, 0.7544, 0.4962], ["O", 0.5804, 0.0904, 0.549], ["N", 0.1322, 0.5162, 0.6054], ["O", 0.5387, 0.4539, 0.8053], ["O", 0.0016, 0.4499, 0.925], ["Al", 0.6729, 0.2861, 0.9395], ["O", 0.8183, 0.4725, 0.4578], ["P", 0.5034, 0.3204, 0.6947], ["O", 0.2678, 0.0227, 0.6811], ["O", 0.864, 0.3165, 0.8727], ["O", 0.3419, 0.7417, 0.9045], ["Al", 0.3304, 0.9587, 0.5239], ["O", 0.067, 0.528, 0.7562], ["P", 0.7111, 0.2021, 0.7144], ["P", 0.3542, 0.6656, 0.8077], ["O", 0.4403, 0.7946, 0.4567], ["O", 0.2254, 0.9547, 0.8764], ["O", 0.6812, 0.5234, 0.7417], ["Al", 0.0924, 0.928, 0.7791], ["O", 0.8691, 0.5489, 0.8688], ["N", 0.1597, 0.268, 0.4973], ["P", 0.1683, 0.7403, 0.5082], ["Al", 0.311, 0.8423, 0.8673], ["O", 0.2191, 0.4584, 0.5304], ["O", 0.5868, 0.7719, 0.9069], ["O", 0.0839, 0.4814, 0.8411], ["Al", 0.667, 0.4494, 0.5704], ["O", 0.0597, 0.6737, 0.8993], ["P", 0.8872, 0.7589, 0.7725], ["O", 0.4067, 0.5546, 0.9352], ["Al", 0.5964, 0.6436, 0.6364], ["O", 0.6683, 0.297, 0.8868], ["Al", 0.5162, 0.1287, 0.5043], ["O", 0.5727, 0.0445, 0.8916], ["P", 0.768, 0.2279, 0.864], ["O", 0.3951, 0.7352, 0.7712], ["O", 0.2309, 0.8519, 0.5044], ["P", 0.3967, 0.9838, 0.6801], ["N", 0.0351, 0.3677, 0.5572], ["Al", 0.4867, 0.0523, 0.849], ["Al", 0.2078, 0.0457, 0.7277], ["N", 0.4216, 0.0186, 0.4859], ["O", 0.5681, 0.5407, 0.5518], ["N", 0.2878, 0.5516, 0.7953], ["O", 0.361, 0.879, 0.9828], ["O", 0.1124, 0.3174, 0.7824], ["N", 0.5327, 0.0956, 0.8007], ["P", 0.6911, 0.0538, 0.9116], ["O", 0.5957, 0.1305, 0.4583], ["O", 0.0554, 0.0248, 0.7382], ["P", 0.3095, 0.6217, 0.9175], ["O", 0.9229, 0.5884, 0.6265], ["O", 0.6387, 0.8545, 0.4775], ["P", 0.922, 0.734, 0.521], ["O", 0.2595, 0.5517, 0.8829], ["Al", 0.7993, 0.5439, 0.6526], ["N", 0.4644, 0.6408, 0.8375], ["O", 0.9482, 0.2657, 0.9561], ["O", 0.937, 0.6304, 0.5481], ["O", 0.4708, 0.4398, 0.8748], ["P", 0.5444, 0.0549, 0.7582], ["O", 0.8692, 0.6943, 0.811], ["O", 0.4361, 0.5456, 0.492], ["O", 0.2711, 0.7488, 0.829], ["O", 0.3502, 0.3839, 0.9779], ["O", 0.4086, 0.2665, 0.6718], ["P", 0.3933, 0.529, 0.673], ["N", 0.6434, 0.0925, 0.7277], ["O", 0.8866, 0.3874, 0.7876], ["Al", 0.1305, 0.1156, 0.5123], ["O", 0.6061, 0.3173, 0.5746], ["O", 0.319, 0.456, 0.6471], ["N", 0.7044, 0.6426, 0.6768], ["O", 0.535, 0.3296, 0.9503], ["O", 0.6068, 0.6572, 0.4559], ["Al", 0.3877, 0.8734, 0.7505], ["O", 0.1077, 0.0779, 0.9746], ["Al", 0.0092, 0.5389, 0.8832], ["Al", 0.7715, 0.6626, 0.8516], ["O", 0.9218, 0.449, 0.9944], ["P", 0.8144, 0.2744, 0.7845], ["P", 0.2818, 0.2307, 0.8692], ["O", 0.2392, 0.0602, 0.5397], ["O", 0.5055, 0.4516, 0.6818], ["O", 0.1978, 0.2964, 0.6067], ["N", 0.1641, 0.165, 0.8686], ["Al", 0.7678, 0.4411, 0.8828], ["P", 0.4775, 0.2889, 0.5677], ["O", 0.6361, 0.8883, 0.5558], ["P", 0.1262, 0.038, 0.8666], ["N", 0.7786, 0.101, 0.8783], ["N", 0.0271, 0.4632, 0.4916], ["O", 0.7942, 0.7547, 0.8927], ["O", 0.5572, 0.7453, 0.5996], ["Al", 0.5384, 0.7736, 0.8581], ["O", 0.4621, 0.2589, 0.5236], ["N", 0.5208, 0.7276, 0.5239], ["P", 0.9163, 0.3931, 0.9537], ["O", 0.4456, 0.8946, 0.8512], ["P", 0.6845, 0.0212, 0.5605], ["O", 0.0115, 0.6804, 0.9726], ["N", 0.8574, 0.6663, 0.7354], ["N", 0.0051, 0.3859, 0.6365], ["P", 0.7532, 0.4035, 0.4886], ["N", 0.8344, 0.1896, 0.6934], ["Al", 0.0255, 0.4299, 0.7965], ["O", 0.9975, 0.0747, 0.5251], ["Al", 0.231, 0.5668, 0.5653], ["Al", 0.9402, 0.4854, 0.5359], ["Al", 0.0389, 0.9657, 0.9462], ["O", 0.1662, 0.694, 0.5502], ["O", 0.6944, 0.5249, 0.6146], ["O", 0.131, 0.0757, 0.4579], ["N", 0.212, 0.6325, 0.9517], ["Al", 0.6609, 0.8305, 0.7796], ["O", 0.3111, 0.2947, 0.9083], ["O", 0.7886, 0.4464, 0.5341], ["O", 0.6239, 0.2734, 0.6823], ["N", 0.7325, 0.2488, 0.8191], ["O", 0.2784, 0.328, 0.8379], ["O", 0.6421, 0.727, 0.7434], ["O", 0.8337, 0.7059, 0.4903], ["O", 0.3716, 0.6129, 0.5607], ["O", 0.6597, 0.778, 0.8277], ["O", 0.2231, 0.3847, 0.7242], ["O", 0.0826, 0.996, 0.8248], ["O", 0.3311, 0.5718, 0.7095], ["P", 0.0998, 0.7089, 0.941], ["Al", 0.3446, 0.3159, 0.6233], ["Al", 0.6125, 0.4039, 0.7648], ["O", 0.0311, 0.0111, 0.8968], ["Al", 0.9641, 0.558, 0.7199], ["N", 0.7258, 0.3021, 0.7481], ["O", 0.7616, 0.0259, 0.5239], ["Al", 0.8979, 0.9774, 0.5162], ["O", 0.2298, 0.1831, 0.7436], ["O", 0.407, 0.394, 0.5804], ["P", 0.7164, 0.6385, 0.7243], ["N", 0.7797, 0.4157, 0.9403], ["O", 0.3785, 0.1475, 0.8605], ["O", 0.9046, 0.8438, 0.5432], ["O", 0.3947, 0.8601, 0.6982], ["O", 0.4977, 0.3289, 0.7393], ["O", 0.9276, 0.9129, 0.9769], ["N", 0.7225, 0.9293, 0.9323], ["P", 0.551, 0.7615, 0.4767], ["P", 0.1509, 0.2854, 0.74], ["O", 0.4194, 0.8841, 0.5631], ["O", 0.2141, 0.6585, 0.4772], ["O", 0.4537, 0.6245, 0.6514], ["O", 0.8997, 0.9341, 0.4637], ["O", 0.7832, 0.2791, 0.4871], ["Al", 0.2293, 0.519, 0.7462], ["Al", 0.931, 0.317, 0.6819], ["P", 0.1193, 0.3833, 0.5153], ["P", 0.7076, 0.7942, 0.9239], ["P", 0.0333, 0.527, 0.6389], ["Al", 0.4149, 0.3965, 0.9255], ["O", 0.0101, 0.8024, 0.7692], ["O", 0.4255, 0.0454, 0.7327], ["O", 0.1236, 0.8374, 0.9418], ["O", 0.2403, 0.9282, 0.7607], ["Al", 0.2389, 0.4694, 0.84], ["O", 0.8942, 0.1745, 0.7748], ["P", 0.5362, 0.5164, 0.846], ["N", 0.0444, 0.2577, 0.7122], ["P", 0.0981, 0.3754, 0.6002], ["P", 0.5296, 0.8177, 0.5632], ["O", 0.8062, 0.861, 0.7693]]}, "structure_after_r2scan": {"lattice_angstrom": [[11.782, 0.0, 0.0], [0.0, 11.782, 0.0], [0.0, 0.0, 33.69]], "sites_fractional": [["Ga", 0.016, 0.9865, 0.4355], ["In", 0.2132, 0.2161, 0.4399], ["Ga", 0.9805, 0.4771, 0.4416], ["In", 0.2863, 0.7326, 0.4297], ["Ga", 0.498, 0.9996, 0.4371], ["In", 0.7284, 0.1989, 0.4323], ["Ga", 0.5418, 0.4967, 0.4482], ["In", 0.7858, 0.7932, 0.4427], ["As", 0.1046, 0.3665, 0.3948], ["As", 0.3783, 0.1327, 0.3948], ["As", 0.1288, 0.8582, 0.3935], ["As", 0.4069, 0.5962, 0.3897], ["As", 0.619, 0.3652, 0.395], ["As", 0.8946, 0.1134, 0.3925], ["As", 0.6169, 0.8761, 0.3918], ["As", 0.8921, 0.6343, 0.3975], ["Ga", 0.9963, 0.2481, 0.3488], ["In", 0.2513, 0.0004, 0.3508], ["Ga", 0.0028, 0.7464, 0.3499], ["In", 0.2448, 0.4943, 0.3509], ["Ga", 0.4962, 0.2515, 0.3502], ["In", 0.7498, 0.9985, 0.3485], ["Ga", 0.5009, 0.7467, 0.3497], ["In", 0.7533, 0.5044, 0.3532], ["As", 0.1151, 0.125, 0.306], ["As", 0.385, 0.375, 0.306], ["As", 0.1151, 0.625, 0.306], ["As", 0.385, 0.875, 0.306], ["As", 0.6151, 0.125, 0.306], ["As", 0.885, 0.375, 0.306], ["As", 0.6151, 0.625, 0.306], ["As", 0.885, 0.875, 0.306], ["Ga", 0.0, 0.0, 0.2623], ["In", 0.25, 0.25, 0.2623], ["Ga", 0.0, 0.5, 0.2623], ["In", 0.25, 0.75, 0.2623], ["Ga", 0.5, 0.0, 0.2623], ["In", 0.75, 0.25, 0.2623], ["Ga", 0.5, 0.5, 0.2623], ["In", 0.75, 0.75, 0.2623], ["As", 0.1151, 0.375, 0.2186], ["As", 0.385, 0.125, 0.2186], ["As", 0.1151, 0.875, 0.2186], ["As", 0.385, 0.625, 0.2186], ["As", 0.6151, 0.375, 0.2186], ["As", 0.885, 0.125, 0.2186], ["As", 0.6151, 0.875, 0.2186], ["As", 0.885, 0.625, 0.2186], ["Ga", 0.0, 0.25, 0.1749], ["In", 0.25, 0.0, 0.1749], ["Ga", 0.0, 0.75, 0.1749], ["In", 0.25, 0.5, 0.1749], ["Ga", 0.5, 0.25, 0.1749], ["In", 0.75, 0.0, 0.1749], ["Ga", 0.5, 0.75, 0.1749], ["In", 0.75, 0.5, 0.1749], ["As", 0.1151, 0.125, 0.1311], ["As", 0.385, 0.375, 0.1311], ["As", 0.1151, 0.625, 0.1311], ["As", 0.385, 0.875, 0.1311], ["As", 0.6151, 0.125, 0.1311], ["As", 0.885, 0.375, 0.1311], ["As", 0.6151, 0.625, 0.1311], ["As", 0.885, 0.875, 0.1311], ["Ga", 0.9987, 0.0003, 0.0895], ["In", 0.2477, 0.2548, 0.0862], ["Ga", 0.9949, 0.4998, 0.0848], ["In", 0.2514, 0.7461, 0.0891], ["Ga", 0.4985, 0.0086, 0.0863], ["In", 0.7476, 0.256, 0.084], ["Ga", 0.5015, 0.503, 0.0877], ["In", 0.7361, 0.7623, 0.0892], ["As", 0.1065, 0.3644, 0.0398], ["As", 0.3888, 0.1377, 0.041], ["As", 0.118, 0.8775, 0.0493], ["As", 0.381, 0.6207, 0.0436], ["As", 0.621, 0.4001, 0.0398], ["As", 0.8807, 0.1117, 0.0442], ["As", 0.6169, 0.8909, 0.0416], ["As", 0.8676, 0.6375, 0.0476], ["Ga", 0.0251, 0.1877, 0.9986], ["In", 0.2552, 0.9954, 0.0042], ["Ga", 0.9722, 0.7802, 0.0101], ["In", 0.2429, 0.4954, 0.9992], ["Ga", 0.4696, 0.3019, 0.0024], ["In", 0.765, 0.9907, 0.9907], ["Ga", 0.4566, 0.792, 0.0124], ["In", 0.7556, 0.5373, 0.9895], ["N", 0.6621, 0.5283, 0.8607], ["O", 0.0695, 0.5508, 0.6806], ["O", 0.8755, 0.4337, 0.6912], ["O", 0.4326, 0.1787, 0.5981], ["O", 0.5464, 0.8836, 0.7593], ["P", 0.473, 0.5742, 0.5325], ["O", 0.7192, 0.7088, 0.9627], ["N", 0.6914, 0.1203, 0.9516], ["Al", 0.956, 0.1111, 0.7288], ["O", 0.6332, 0.41, 0.4869], ["O", 0.7236, 0.0159, 0.6046], ["O", 0.0412, 0.7346, 0.4972], ["O", 0.5807, 0.0634, 0.5496], ["N", 0.1374, 0.4938, 0.6067], ["O", 0.544, 0.4291, 0.8055], ["O", 0.0007, 0.4363, 0.9266], ["Al", 0.6724, 0.2721, 0.9398], ["O", 0.8235, 0.4583, 0.4592], ["P", 0.5046, 0.2923, 0.6952], ["O", 0.271, 0.0043, 0.6809], ["O", 0.866, 0.303, 0.8731], ["O", 0.3432, 0.7207, 0.9032], ["Al", 0.3352, 0.9365, 0.5243], ["O", 0.0674, 0.5003, 0.7568], ["P", 0.7132, 0.1744, 0.7137], ["P", 0.3544, 0.6419, 0.8067], ["O", 0.4417, 0.7755, 0.4595], ["O", 0.2279, 0.9317, 0.8764], ["O", 0.6848, 0.4917, 0.7412], ["Al", 0.0942, 0.9024, 0.7783], ["O", 0.8691, 0.5342, 0.8703], ["N", 0.1648, 0.2499, 0.4987], ["P", 0.1713, 0.7196, 0.5085], ["Al", 0.3135, 0.8209, 0.8659], ["O", 0.2222, 0.4391, 0.5316], ["O", 0.5856, 0.7555, 0.9067], ["O", 0.0812, 0.4593, 0.8417], ["Al", 0.6699, 0.4247, 0.5704], ["O", 0.0596, 0.6569, 0.9004], ["P", 0.8875, 0.7339, 0.7719], ["O", 0.4071, 0.5348, 0.9348], ["Al", 0.5984, 0.6161, 0.6365], ["O", 0.671, 0.2808, 0.887], ["Al", 0.521, 0.1076, 0.505], ["O", 0.579, 0.0289, 0.8894], ["P", 0.7725, 0.2128, 0.8657], ["O", 0.3948, 0.7096, 0.7699], ["O", 0.2337, 0.8316, 0.505], ["P", 0.3986, 0.9625, 0.6787], ["N", 0.039, 0.3477, 0.5581], ["Al", 0.4898, 0.0287, 0.8472], ["Al", 0.2084, 0.0209, 0.7273], ["N", 0.4258, 0.9976, 0.486], ["O", 0.5698, 0.516, 0.5533], ["N", 0.2871, 0.5279, 0.7955], ["O", 0.3632, 0.8732, 0.9836], ["O", 0.1121, 0.2918, 0.7838], ["N", 0.5432, 0.0655, 0.7991], ["P", 0.6914, 0.036, 0.9126], ["O", 0.6001, 0.1126, 0.4596], ["O", 0.0565, 0.9983, 0.7376], ["P", 0.3096, 0.6017, 0.917], ["O", 0.926, 0.5623, 0.6273], ["O", 0.6407, 0.8367, 0.4794], ["P", 0.9258, 0.7156, 0.5225], ["O", 0.2572, 0.5287, 0.8836], ["Al", 0.8016, 0.5176, 0.6528], ["N", 0.4647, 0.6178, 0.8367], ["O", 0.9433, 0.2525, 0.9573], ["O", 0.9404, 0.6118, 0.5495], ["O", 0.4729, 0.4193, 0.8747], ["P", 0.5485, 0.0249, 0.756], ["O", 0.8705, 0.674, 0.8114], ["O", 0.4403, 0.5244, 0.4926], ["O", 0.2729, 0.7266, 0.8281], ["O", 0.3468, 0.3674, 0.9777], ["O", 0.4106, 0.2377, 0.6722], ["P", 0.3953, 0.5007, 0.6736], ["N", 0.6484, 0.0625, 0.7262], ["O", 0.8862, 0.3575, 0.7887], ["Al", 0.1374, 0.0969, 0.5129], ["O", 0.6107, 0.2918, 0.5752], ["O", 0.3207, 0.4265, 0.6484], ["N", 0.7054, 0.6153, 0.6773], ["O", 0.5356, 0.3163, 0.9511], ["O", 0.6107, 0.6404, 0.4562], ["Al", 0.3874, 0.846, 0.7486], ["O", 0.1061, 0.065, 0.9739], ["Al", 0.0096, 0.5221, 0.8837], ["Al", 0.7715, 0.6459, 0.8515], ["O", 0.9172, 0.4356, 0.9955], ["P", 0.8161, 0.2445, 0.7847], ["P", 0.2862, 0.2074, 0.8684], ["O", 0.2472, 0.0407, 0.5398], ["O", 0.5069, 0.4234, 0.683], ["O", 0.2012, 0.272, 0.6068], ["N", 0.1683, 0.1417, 0.8684], ["Al", 0.7679, 0.4272, 0.8838], ["P", 0.4818, 0.2646, 0.5684], ["O", 0.6427, 0.8641, 0.5587], ["P", 0.1297, 0.0146, 0.8656], ["N", 0.7875, 0.0882, 0.883], ["N", 0.03, 0.4442, 0.4931], ["O", 0.7929, 0.7391, 0.8929], ["O", 0.5575, 0.7202, 0.6007], ["Al", 0.5393, 0.7503, 0.8575], ["O", 0.4665, 0.237, 0.5243], ["N", 0.5285, 0.7038, 0.525], ["P", 0.9139, 0.3803, 0.9547], ["O", 0.4485, 0.8729, 0.8502], ["P", 0.6849, 0.9986, 0.564], ["O", 0.0155, 0.6656, 0.9744], ["N", 0.8579, 0.6377, 0.7362], ["N", 0.0116, 0.3615, 0.6375], ["P", 0.7589, 0.3866, 0.4892], ["N", 0.8375, 0.1654, 0.6936], ["Al", 0.0244, 0.4039, 0.7971], ["O", 0.0061, 0.0549, 0.5273], ["Al", 0.2343, 0.5474, 0.5662], ["Al", 0.9437, 0.4666, 0.5375], ["Al", 0.0401, 0.9504, 0.9457], ["O", 0.1705, 0.6738, 0.5506], ["O", 0.6969, 0.4978, 0.6151], ["O", 0.1346, 0.0614, 0.4587], ["N", 0.2145, 0.6173, 0.9519], ["Al", 0.6612, 0.8033, 0.7786], ["O", 0.3191, 0.2668, 0.9081], ["O", 0.7931, 0.4259, 0.5352], ["O", 0.6259, 0.2471, 0.6828], ["N", 0.7376, 0.2191, 0.8208], ["O", 0.2798, 0.3082, 0.8388], ["O", 0.6416, 0.6932, 0.7453], ["O", 0.8357, 0.6902, 0.4923], ["O", 0.3753, 0.591, 0.5612], ["O", 0.6608, 0.7554, 0.8274], ["O", 0.2263, 0.3564, 0.7262], ["O", 0.0869, 0.972, 0.824], ["O", 0.3335, 0.5438, 0.7102], ["P", 0.1015, 0.6931, 0.9418], ["Al", 0.3477, 0.2887, 0.6236], ["Al", 0.6132, 0.3757, 0.7646], ["O", 0.0334, 0.9897, 0.8957], ["Al", 0.9658, 0.5317, 0.7202], ["N", 0.7241, 0.2693, 0.7495], ["O", 0.7697, 0.0077, 0.5298], ["Al", 0.9039, 0.96, 0.5188], ["O", 0.2291, 0.155, 0.7464], ["O", 0.4126, 0.3696, 0.582], ["P", 0.7173, 0.6086, 0.7246], ["N", 0.778, 0.4013, 0.9411], ["O", 0.3825, 0.1254, 0.8575], ["O", 0.9122, 0.8254, 0.5451], ["O", 0.3938, 0.8382, 0.6963], ["O", 0.4985, 0.2987, 0.7399], ["O", 0.9284, 0.9014, 0.9772], ["N", 0.72, 0.9129, 0.9335], ["P", 0.5543, 0.7425, 0.4776], ["P", 0.1522, 0.2585, 0.7418], ["O", 0.4254, 0.8612, 0.5625], ["O", 0.2162, 0.639, 0.477], ["O", 0.4561, 0.5956, 0.6518], ["O", 0.9017, 0.921, 0.4662], ["O", 0.7899, 0.2625, 0.4872], ["Al", 0.2303, 0.4924, 0.7463], ["Al", 0.9355, 0.2909, 0.6818], ["P", 0.1226, 0.3647, 0.5164], ["P", 0.7059, 0.7774, 0.9239], ["P", 0.0371, 0.5029, 0.6398], ["Al", 0.4151, 0.377, 0.9246], ["O", 0.0104, 0.7778, 0.7687], ["O", 0.429, 0.0214, 0.7316], ["O", 0.1245, 0.8218, 0.943], ["O", 0.2416, 0.902, 0.7596], ["Al", 0.2363, 0.4482, 0.8402], ["O", 0.8948, 0.1444, 0.7748], ["P", 0.538, 0.4948, 0.8455], ["N", 0.0465, 0.232, 0.7133], ["P", 0.103, 0.353, 0.6008], ["P", 0.5348, 0.7934, 0.5642], ["O", 0.8054, 0.835, 0.7678]]}, "definitions": "The barrier for holes is the channel's valence edge less the insulator's, and that for electrons is the insulator's conduction edge less the channel's. By our own rule, the glass's valence edge passes over one filled level for every 20 anions, which in oxides usually puts it 0.2 to 0.7 eV under the highest, and with nitrogen can put it further. Its conduction edge passes over up to as many empty levels that are spread over fewer than ten atoms.", "run_times": ["r²SCAN and HSE06 on the channel's crystal in our DFT code (8 atoms): 279 s on 16 vCPUs (AMD EPYC).", "melt, quench and vibrations of the glass with PET-MAD, 6 runs (118 atoms): 2,009 to 2,146 s each on 4 vCPUs (AMD EPYC).", "r²SCAN relaxation of the glass in our DFT code, 6 runs (118 atoms): 98 to 514 s each on 16 vCPUs (AMD EPYC, Intel Xeon).", "levels of the glass in our DFT code, once with HSE06 and twice with dielectric-dependent PBE0, 6 runs (118 atoms): 332 to 387 s each on 16 vCPUs (AMD EPYC, Intel Xeon).", "melt and quench of the insulator on the channel with PET-MAD, 10 runs (268 atoms): 627 to 3,423 s each on 16 vCPUs (AMD EPYC, Intel Xeon).", "r²SCAN relaxation of the stack in our DFT code, 10 runs (268 atoms): 294 to 1,040 s each on 16 vCPUs (AMD EPYC, Intel Xeon)."]}